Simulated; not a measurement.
{"formula": "Bi2O2S", "space_group": "Pnnm", "property": "Seebeck coefficient against doping and temperature", "of": {"carriers": "electrons"}, "method": {"name": "Boltzmann equation at a constant relaxation time, on HSE06's bands with spin–orbit coupling, as our own script fitted them to its levels and r²SCAN's", "program": "The DFT code and BoltzTraP2 26.3.1", "known_error": "In our tests on 16 doped crystals with gaps under 1 eV in r²SCAN, it missed 66 measured coefficients by 20 μV/K in the median, and nine in ten by under 70. Our checks add no k-points between the lines that a note describes, so a value can occasionally be off by several times what they show, above all where many bands cross near an edge, as in a supercell."}, "notes": ["Each mass is that of one parabolic band with as many electrons and the same conductivity or Seebeck coefficient.", "The values without an axis are for grains of all orientations side by side.", "While one sign of carrier conducts, the coefficient depends on how the relaxation time changes with energy, and not on its length. The second set of values has scattering in proportion to the density of states, which in doped crystals missed measurements by more, nearly always falling short, and sometimes had the wrong sign.", "Doping only moves the Fermi level in the static crystal's bands, which is crude at 10²¹ per cm³. Phonon drag and polarons are left out, and whether the crystal can be so doped or so heated isn't calculated.", "The remaining notes are on the crystal's structure and ground state.", "Without spin–orbit coupling, the gap in r²SCAN of a compound of Pb, Bi or Po can be far wider than the real one, as it is in PbTe and Bi₂Te₃.", "With spin–orbit coupling a gap in r²SCAN is usually too narrow, so it needn't be nearer the real one than the gap without."], "caution": "Some of these results are doubtful; see the notes after them.", "values": {"net_doping_per_cm3": [1e+18, 1e+19, 1e+20, 1e+21], "seebeck_coefficient_microvolt_per_K": {"300 K": [-314, -136, -38, null], "600 K": [-406, -216, -80, null], "900 K": [-467, -275, -124, null]}, "seebeck_coefficient_with_scattering_by_density_of_states_microvolt_per_K": {"300 K": [-267, -97, -15, null], "600 K": [-352, -164, -29, null], "900 K": [-402, -210, -49, null]}, "seebeck_coefficient_by_axis_microvolt_per_K": {"a": {"300 K": [-314, -137, -40, null], "600 K": [-407, -218, -82, null], "900 K": [-469, -277, -125, null]}, "b": {"300 K": [-312, -134, -33, null], "600 K": [-400, -210, -68, null], "900 K": [-456, -262, -106, null]}, "c": {"300 K": [-314, -137, -39, null], "600 K": [-407, -218, -83, null], "900 K": [-470, -278, -128, null]}}, "conductivity_over_relaxation_time_1e18_per_ohm_m_s": {"300 K": [0.12, 1.1, 9.4, null], "600 K": [0.11, 1.1, 9.1, null], "900 K": [0.1, 1.0, 8.7, null]}, "conductivity_over_relaxation_time_by_axis_1e18_per_ohm_m_s": {"a": {"300 K": [0.15, 1.4, 12, null], "600 K": [0.14, 1.4, 12, null], "900 K": [0.13, 1.3, 11, null]}, "b": {"300 K": [0.067, 0.65, 4.8, null], "600 K": [0.061, 0.6, 4.6, null], "900 K": [0.055, 0.54, 4.2, null]}, "c": {"300 K": [0.14, 1.3, 11, null], "600 K": [0.13, 1.3, 11, null], "900 K": [0.12, 1.2, 11, null]}}, "undoped_seebeck_coefficient_microvolt_per_K": {"600 K": -623, "900 K": -416}, "undoped_seebeck_coefficient_with_scattering_by_density_of_states_microvolt_per_K": {"600 K": -1034, "900 K": -682}, "undoped_seebeck_coefficient_by_axis_microvolt_per_K": {"a": {"600 K": -721, "900 K": -437}, "b": {"600 K": -1054, "900 K": -701}, "c": {"600 K": -385, "900 K": -297}}, "undoped_conductivity_over_relaxation_time_1e18_per_ohm_m_s": {"600 K": 3.9e-05, "900 K": 0.0043}, "undoped_conductivity_over_relaxation_time_by_axis_1e18_per_ohm_m_s": {"a": {"600 K": 4.7e-05, "900 K": 0.0053}, "b": {"600 K": 1.8e-05, "900 K": 0.0019}, "c": {"600 K": 5.2e-05, "900 K": 0.0055}}, "undoped_carriers_of_each_sign_per_cm3": {"600 K": 290000000000000.0, "900 K": 3.4e+16}, "fermi_level_above_the_conduction_band_bottom_eV": {"300 K": [-0.03, 0.06, 0.28, null], "600 K": [-0.11, 0.02, 0.27, null], "900 K": [-0.22, -0.03, 0.24, null]}, "conductivity_mass_in_electron_masses": {"300 K": [0.24, 0.25, 0.3, null], "600 K": [0.26, 0.26, 0.31, null], "900 K": [0.28, 0.28, 0.32, null]}, "seebeck_mass_in_electron_masses": {"300 K": [0.24, 0.25, 0.28, null], "600 K": [0.25, 0.26, 0.3, null], "900 K": [0.27, 0.28, 0.34, null]}, "highest_power_factor_over_relaxation_time_1e10_W_per_m_K2_s": {"300 K": 3.0, "600 K": 10, "900 K": 21}, "doping_at_that_power_factor_per_cm3": {"300 K": 3e+20, "600 K": 4e+20, "900 K": 4e+20}, "seebeck_coefficient_at_that_power_factor_microvolt_per_K": {"300 K": -35, "600 K": -63, "900 K": -86}, "with_a_coefficient_of_at_least_100_microvolt_per_K": {"highest_power_factor_over_relaxation_time_1e10_W_per_m_K2_s": {"300 K": 2.1, "600 K": 5.9, "900 K": 17}, "doping_at_that_power_factor_per_cm3": {"300 K": 1e+19, "600 K": 4e+19, "900 K": 2e+20}, "seebeck_coefficient_at_that_power_factor_microvolt_per_K": {"300 K": -131, "600 K": -128, "900 K": -100}}, "gap_of_these_bands_eV": 1.26}, "structure": {"cell": {"a": 3.92, "b": 11.965, "c": 3.849}, "sites": [["Bi", "4g", 0.1111, 0.3556, 0], ["O", "4g", 0.4232, 0.7486, 0], ["S", "2a", 0, 0, 0]], "relaxed_in": "r²SCAN", "starting_structure": "a calculated one from the Materials Project"}, "ground_state": {"method": "r²SCAN", "program": "dft", "energy_above_hull_meV_per_atom": 0, "magnetic_order": "none"}, "notes_on_the_results": {"notes": ["The bands are r²SCAN's, corrected by a fit to HSE06's own levels at 54 k-points. Near the edges the fit misses a point that is left out of it by about 2 meV, on average.", "The bands have a gap of 1.26 eV, against a gap of 0.92 eV in r²SCAN with spin–orbit coupling.", "Within 0.3 eV of their bottom, the conduction bands have minima at Γ (one valley).", "The sums count the calculated bands' states within 1.2 eV of the band edges, with BoltzTraP2's limit on the Fermi function's argument (fd._FD_XMAX) set to 60. For the second set, our script finds the mean squared velocity at each energy in bins of 0.005 meV, on up to eight randomly shifted k-meshes.", "BoltzTraP2 interpolated the bands from 1,258 k-points that symmetry leaves distinct, and misses further points near the edges by about 1 meV. The crystal's lattice planes lie up to 12.0 Å apart, so each k-point near a band edge was put on a line of 16 across the zone, at right angles to those planes. As a check, the sums were repeated with lines of half as many, and with a Fourier series that is smoother from one line to the next, each time with other random shifts. That changes the given tables of Seebeck coefficients and conductivities by 1% or less, with a coefficient's size taken as at least 86 μV/K and at most 500.", "The undoped values hang on the gap, and the coefficient above all on the assumption that electrons and holes have the same relaxation time. At 600 and 900 K they hold only for a perfect crystal, since a real one's defects can outnumber so few carriers. At 300 K so few carriers cross the gap that they aren't given.", "A null Seebeck coefficient at one doping is where the Fermi level would lie over 0.5 eV beyond the gap, which wasn't calculated.", "The highest power factor is sought among the dopings of 10¹⁷ to 10²¹ per cm³ that give the coefficient the carriers' own sign, and leave the Fermi level within 0.5 eV of the gap. At 300, 600 and 900 K it is still rising at one of those limits. At 300, 600 and 900 K its coefficient is under 100 μV/K in size, so the carriers' own conduction of heat would leave a poor thermoelectric."]}, "run_times": {"this_property": ["r²SCAN+SOC single point with band energies, 13 runs (10 atoms, 50 k-points): from 9 s (bands at 9 k-points) to 3.0 min (bands at 147 k-points) on 16 vCPUs, summing to 18 min.", "r²SCAN+SOC single point with band energies (10 atoms, 50 k-points, bands at 8 k-points): 30 s on 4 vCPUs (AMD EPYC).", "Gaussian-process model of a hybrid's correction to the bands, 3 runs: 1 to 2 s each on 4 vCPUs (Intel Xeon), summing to 4 s.", "HSE06+SOC single point with band energies, 2 runs (10 atoms, 18 k-points, light settings): 4.1 min (bands at 20 k-points) and 17 min (bands at 26 k-points) on 16 vCPUs.", "BoltzTraP2, band interpolation and Boltzmann transport, 3 runs (10 atoms, 8 bands): from 28 s (676 irreducible k-points) to 38 s (1,258 irreducible k-points) on 4 vCPUs (Intel Xeon), summing to 96 s.", "BoltzTraP2, band interpolation and search for valleys (10 atoms, 8 bands, 382 irreducible k-points): 11 s on 4 vCPUs (Intel Xeon).", "Together these used 11 vCPU-hours."]}}